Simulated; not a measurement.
{"formula": "Mg3Sb2", "space_group": "P-3m1", "property": "relaxed structure and ground state", "method": {"name": "BLYP", "program": "dft", "in_general": "The crystal is relaxed with density functional theory in a plane-wave PAW code, using BLYP, a GGA functional, with spin. DFT starts from a learned potential's guess (PET-MAD or PET-OMat) where that lies near the starting structure, and from the starting structure too where the guess goes far. A few collinear magnetic orders are tried wherever a moment survives, and the relaxation keeps the starting symmetry unless such an order lowers it. All this is at 0 K, for perfectly ordered crystals, without zero-point energy, spin–orbit coupling, a Hubbard U or long-range dispersion forces."}, "structure": {"cell": {"a": 4.646, "c": 7.43}, "sites": [["Mg", "1a", 0, 0, 0], ["Mg", "2d", "1/3", "2/3", 0.3674], ["Sb", "2d", "1/3", "2/3", 0.7683]], "relaxed_in": "BLYP", "starting_structure": "a measured one from the Crystallography Open Database", "before_relaxation": {"space_group": "P-3m1", "cell": {"a": 4.573, "c": 7.229}, "sites": [["Mg", "1a", 0, 0, 0], ["Mg", "2d", "1/3", "2/3", 0.37], ["Sb", "2d", "1/3", "2/3", 0.765]]}}, "values": {"volume_Å3_per_atom": 27.77, "density_g_per_cm3": 3.78, "formation_energy_eV_per_atom": -0.459, "band_gap_eV": 0.15, "least_direct_gap_eV": 0.96, "magnetic_order": "none"}, "measured": ["Measured at an unlisted temperature: a = 4.573 Å and c = 7.229 Å (Zeitschrift für Physikalische Chemie, Abteilung B: Chemie der Elementarprozesse, Aufbau der Materie 21, 138, 1933; COD 1539534). Cells that old were often given in kX units, and so may be 0.2% too short. The relaxed volume is 6.1% larger. In the measured cell, the relaxed fractional coordinates put every atom within 0.03 Å of its measured place."], "notes_on_the_results": {"notes": ["Relaxed Mg₃Sb₂: space group P-3m1, 5 atoms in the primitive cell, 27.77 Å³ per atom, 3.78 g/cm³", "Neighbours: Mg1 has 6 Sb at 3.19 Å [octahedron, angles 86 to 94°]. Mg2 has 4 Sb (3 at 2.87 and 1 at 2.98 Å) and 3 Mg at 3.33 Å. Sb has 7 Mg (3 at 2.87, 1 at 2.98 and 3 at 3.19 Å).", "Formation energy: −0.459 eV per atom, from hcp Mg (space group P6_3/mmc) and rhombohedral Sb (space group R-3m).", "Magnetism: no moments survive from a start with parallel spins.", "Band gap (BLYP): 0.15 eV, indirect, from Γ to a point near k = (0.42, 0, 0.35). The least direct gap is 0.96 eV, at Γ. Here k is in the reciprocal axes of the conventional cell."]}, "run_times": {"this_calculation": ["BLYP single point, 4 runs (5 atoms): from 1 s (108 k-points, light settings) to 5 s (100 k-points, spin-polarised) on 4 vCPUs, summing to 13 s.", "BLYP relaxation (5 atoms, 196 k-points, 5 steps): 7 s on 4 vCPUs (AMD EPYC).", "BLYP single point with band energies, 3 runs (5 atoms, 240 k-points): from 2 s (bands at 24 k-points) to 5 s (bands at 118 k-points) on 4 vCPUs (AMD EPYC), summing to 10 s.", "Together these used 2.0 vCPU-minutes."]}}